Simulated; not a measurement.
{"fragment": "CHCHCHCHCHO", "formula": "C5H5O", "face": "Cu(111)", "about": "Part of a network of reactions for the thermal atomic layer deposition of Cu on itself. The slab was cut from the crystal at rev-vdW-DF2's lattice (a = 3.608 Å), and is 6.2 Å thick, with its lowest 50% of atoms held. In rev-vdW-DF2's tests of this slab with Cl, CO and an adatom, a finer k-mesh than the energies' moved an energy of adsorption by up to 0.02 eV (1.4%), a wider cell (where the site was the same) by 0.03 eV (2.2%), and more held layers by 0.04 eV (3.0%), where the percentages are of those energies' mean size.", "method": "Plane-wave PAW DFT. rev-vdW-DF2 made the structures and vibrations, from starts that learned potentials proposed, and r²SCAN+rVV10, optB88-vdW and RPBE are single points on those structures. optB88-vdW is close kin to rev-vdW-DF2, so their agreement shows little, and RPBE has no dispersion, so it binds large fragments too weakly. A star marks what is adsorbed. Each fragment is alone in its cell on a clean face, where a film that grows is crowded and rough. Energies are electronic, with no zero-point energy unless they say so. The slab is Cu64, with its lowest 32 atoms held, in a cell of 0.90 nm² by 22.5 Å, with a dipole correction. Its k-mesh is 2×2 shifted for structures and 4×4 shifted for energies, which are extrapolated from a Gaussian smearing of 0.2 eV. Each energy had a search for lower electronic states. rev-vdW-DF2's also tested for a magnet, and the other methods have spin only where it found one. Free molecules and solids were relaxed in rev-vdW-DF2 too, in cells and meshes of their own, and each method has one cutoff for them and the slab. Atoms count as bonded within 1.22 times the sum of their covalent radii plus 0.1 Å, and hollows of different stacking aren't told apart. Wavenumbers are with the slab held still, so by the reduced mass the stretch of a bond to one of its atoms is too low, by up to about half where that atom is much the lighter.", "search": "The learned potential PET-MAD relaxed 112 starts, which were made by docking it at random sites. It then tried 96 changes to the lowest. Another learned potential relaxed 144 more starts. DFT relaxed 5 of the proposed structures.", "known_errors": ["Against 9 binding energies of H, O and small molecules on Ru, Rh and Ir, derived from measurements, the mean absolute error was 0.33 eV (29% of the mean size) in rev-vdW-DF2, 0.49 (43%) in r²SCAN+rVV10, 0.33 (29%) in optB88-vdW and 0.29 (25%) in RPBE. In rev-vdW-DF2, all of them were too strong. RPBE's error is mostly that of NH₃ and two alkanes, which it binds too weakly or not at all. In rev-vdW-DF2, 7 differences between them of over 0.2 eV (0.61 on average) were 25% off, and 100% had the right sign. So rev-vdW-DF2 missed our pass mark (0.2 eV and 25%, with differences under 50% off and 85% right in sign). Trends between faces are barely tested. No measured case had a halogen, a precursor or a large ligand, or was on Mo or a compound.", "A random 75 early fragments were searched again, about three times as hard and from another seed. In rev-vdW-DF2 that found a state over 0.1 eV lower (3% of a mean formation energy) in 6 of them, by at most 0.8 eV. The larger ones among them had had about 50 to 65 starts on PET-MAD, where later ones have 112."], "first_starts_that_became_something_else_on_PET-MAD": {"cyclo[CH(CHO)CHCHCH]*": 2, "cyclo[CH(O)CHCHCHCH]*": 2, "cyclo[CH(CHCHO)CHCH]*": 1, "cyclo[CHCHCHCHCHO]*": 1}, "formation_energy_eV": {"reaction": "5 CH4(g) + H2O(g) → CHCHCHCHCHO* + 8.5 H2(g)", "rev-vdW-DF2": 6.66, "r²SCAN+rVV10": 6.91, "optB88-vdW": 6.6, "RPBE": 8.75, "range": "2.15 eV, 30% of their mean size (0.31 eV without RPBE)", "signs": "agree"}, "in_rev-vdW-DF2": {"bonded": "C to 3 Cu; C to 1 Cu (×2); O to 1 Cu", "bonds_to_the_slab_Å": {"C1–Cu(s)": [1.97, 2.19, 2.28], "C3–Cu(s)": [2.17], "C7–Cu(s)": [2.21], "O11–Cu(s)": [2.02]}, "own_bonds_Å": {"C1–C3": 1.41, "C3–C5": 1.44, "C5–C7": 1.43, "C7–C9": 1.42, "C9–O11": 1.28}, "bader_charge_e": -0.9, "bader_charges_e": {"C1": -0.37, "C3": -0.08, "C5": -0.14, "C7": -0.12, "C9": 0.75, "O11": -1.13}, "work_function_eV": {"clean": 5.02, "with_it": 4.47}, "d_band_centre_of_the_bonded_atoms_when_clean_eV": -2.44, "largest_move_of_a_slab_atom_Å": 0.17, "wavenumbers_cm-1": "74 87 141 169 210 216 274 307 346 416 453 529 695 725 777 855 873 876 1014 1044 1130 1183 1199 1223 1285 1386 1422 1455 2833 2876 2883 2986 3059", "poses_and_their_eV_above_it_on_the_structures_mesh": [["C to 3 Cu; C to 1 Cu (×3); O to 1 Cu", -0.01], ["C to 3 Cu; C to 1 Cu (×2); O to 1 Cu", 0.0], ["C to 3 Cu; C to 1 Cu (×3); O to 1 Cu", 0.13], ["C to 3 Cu; C to 1 Cu (×2); O to 1 Cu", 0.25], ["C to 2 Cu; C to 1 Cu (×2); O to 1 Cu", 0.25]], "structure_Å": "C1 0.00 0.00 1.60; H2 0.78 0.61 2.10; C3 -0.11 -1.28 2.17; H4 0.68 -1.64 2.85; C5 -1.22 -2.18 1.96; H6 -2.22 -1.71 1.90; C7 -1.19 -3.56 2.31; H8 -0.27 -4.00 2.69; C9 -2.37 -4.35 2.38; H10 -2.26 -5.38 2.77; O11 -3.54 -3.93 2.07; Cu(s) 0.25 -1.51 0.04; Cu(s) -1.12 0.74 0.16; Cu(s) 1.47 0.71 0.02; Cu(s) -1.05 -3.76 0.11; Cu(s) -3.72 -3.72 0.07"}, "run_times": ["a search for a fragment's poses with the learned potential PET-MAD (75 atoms): 730 s on 16 vCPUs (Intel Xeon).", "relaxations with a learned potential, and not DFT (75 atoms): 16 s on one shared H100.", "rev-vdW-DF2 relaxation of a slab, 6 runs (64 to 75 atoms): 33 to 282 s each on 16 vCPUs (AMD EPYC, Intel Xeon).", "rev-vdW-DF2 single point on a slab, with a search for lower electronic states, 4 runs (64 to 75 atoms): 61 to 515 s each on 16 vCPUs (AMD EPYC, Intel Xeon).", "r²SCAN+rVV10 single point on a slab, with a search for lower electronic states, 2 runs (64 to 75 atoms): 156 to 290 s each on 16 vCPUs (AMD EPYC).", "optB88-vdW single point on a slab, with a search for lower electronic states, 2 runs (64 to 75 atoms): 51 to 124 s each on 16 vCPUs (AMD EPYC, Intel Xeon).", "RPBE single point on a slab, with a search for lower electronic states, 2 runs (64 to 75 atoms): 42 to 65 s each on 16 vCPUs (AMD EPYC).", "rev-vdW-DF2 force constants of an adsorbate by finite differences in the DFT code, 2 runs (75 atoms): 592 to 606 s each on 16 vCPUs (AMD EPYC, Intel Xeon)."]}